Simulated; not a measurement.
{"material": "amorphous Si₀.₈P₀.₂O₂.₁ on 4H-SiC", "family": "amorphous insulators on GaN and silicon carbide", "design": {"channel": "4H-SiC", "host": "Si", "guest": "P", "share": 0.2, "nitrogen": 0}, "what": "one cell of amorphous Si₀.₈P₀.₂O₂.₁", "formula": "O84P8Si32", "method": "Quenched from the melt with the learned potential PET-MAD, which also gave the vibrations, and relaxed with its cell in r²SCAN (our DFT code). The gap with vibrations is from one snapshot, so its difference from the gap at rest is noisy. A gap is at Γ. It passes over one filled level for every 20 anions, and up to as many empty ones that are spread over fewer than ten atoms. The optical permittivity is from r²SCAN in VASP.", "check_against_measurements": {"summary": "Barriers for holes were compared with 18 photoemission values from three groups, mostly of simple oxides on GaN. A change of insulator within one group's values was 0.63 eV off, against 1.03 eV for predicting no change, but among the metal oxides alone it was hardly better than predicting no change. Barriers for electrons failed the same check (1.6 eV off, no better than no change), and oxynitrides, the interface's own dipole and the other properties are unchecked.", "properties": {"barrier for holes": {"bar": "missed, with an error in a change of 0.63 eV, where 0.5 was allowed and predicting no change gives 1.03", "least_change_taken_as_resolved": "0.65 eV"}}, "failed": {"barrier for electrons": "an error in a change of 1.63 eV, against a bar of 0.50 and 1.60 for predicting no change"}}, "known_limit": "Against 12 measured cases on GaN and SiC, ten of this method's conduction edges were within about 0.8 eV, as often high as low. MgO's was about 3 eV too low, and that of an oxide of Al and Ti 1.5 eV too high. So a change in the barrier for electrons between insulators was no better than predicting none.", "caveats": ["By our own rule, a cell is partly crystallised if its cations' strongest Bragg peak is over half a perfect crystal's. Glassy ones have 0.15 to 0.4 of it, and some lie between.", "The hybrid's gaps of these glasses can miss those of real films by about 2 eV either way. Silica's is 9.9 eV against a measured 8.9 (Afanas'ev and Stesmans, 2000), and MgO's barriers on GaN are 2.3 eV for holes and 0.1 for electrons, against a measured 1.2 and 2.8 (Supardan and colleagues, 2019)."], "quench_ps": 13.8, "partly_crystallised": false, "density_g_cm3": 2.058, "optical_permittivity_zz": 2.047, "gap_ev": {"r2scan": 4.77, "hse06": 5.808, "dielectric_dependent_pbe0": 8.986, "dielectric_dependent_pbe0_with_vibrations": 8.816}, "cations": {"P": {"anions_around": 4.0, "median_bond_angstrom": 1.551}, "Si": {"anions_around": 4.0, "median_bond_angstrom": 1.623}}, "largest_force_left_ev_angstrom": 0.054, "structure_from_learned_potential": {"lattice_angstrom": [[12.574, 0.0, 0.0], [0.0, 12.574, 0.0], [0.0, 0.0, 12.574]], "sites_fractional": [["P", 0.0594, 0.3834, 0.9786], ["Si", 0.5138, 0.5438, 0.4439], ["O", 0.6883, 0.0542, 0.5363], ["Si", 0.3906, 0.1605, 0.6281], ["O", 0.9984, 0.7512, 0.6364], ["O", 0.5593, 0.5111, 0.5589], ["O", 0.9364, 0.8928, 0.4839], ["Si", 0.7809, 0.8956, 0.067], ["Si", 0.5904, 0.123, 0.4746], ["O", 0.7352, 0.3558, 0.2906], ["Si", 0.128, 0.3356, 0.4369], ["O", 0.3811, 0.067, 0.9634], ["P", 0.4209, 0.4962, 0.8914], ["O", 0.8615, 0.5565, 0.0577], ["O", 0.0855, 0.7581, 0.4476], ["O", 0.1691, 0.2134, 0.4348], ["Si", 0.5833, 0.727, 0.3477], ["O", 0.3088, 0.9549, 0.8052], ["O", 0.946, 0.4382, 0.9242], ["Si", 0.7127, 0.4775, 0.3157], ["O", 0.5878, 0.209, 0.2314], ["O", 0.177, 0.7991, 0.7458], ["O", 0.658, 0.2204, 0.4238], ["O", 0.4068, 0.122, 0.7497], ["O", 0.4274, 0.7233, 0.0738], ["Si", 0.2885, 0.8288, 0.8038], ["O", 0.9434, 0.4953, 0.2331], ["O", 0.9043, 0.706, 0.2148], ["P", 0.4717, 0.6297, 0.1441], ["O", 0.5442, 0.4754, 0.894], ["O", 0.7933, 0.3608, 0.0286], ["P", 0.9617, 0.8713, 0.9317], ["Si", 0.1529, 0.6568, 0.4084], ["O", 0.0239, 0.9399, 0.7097], ["O", 0.783, 0.2107, 0.6287], ["Si", 0.6729, 0.9079, 0.2565], ["O", 0.3641, 0.4948, 0.9914], ["O", 0.2294, 0.6177, 0.5044], ["Si", 0.4055, 0.9946, 0.069], ["Si", 0.0626, 0.484, 0.2741], ["O", 0.958, 0.0324, 0.3178], ["O", 0.8401, 0.9949, 0.1305], ["O", 0.3655, 0.2863, 0.6375], ["Si", 0.3119, 0.7825, 0.049], ["O", 0.8852, 0.0914, 0.502], ["Si", 0.658, 0.4447, 0.8447], ["O", 0.7148, 0.8329, 0.1599], ["Si", 0.088, 0.3031, 0.6559], ["O", 0.7848, 0.52, 0.424], ["O", 0.6165, 0.0062, 0.1989], ["O", 0.0589, 0.919, 0.9733], ["O", 0.5918, 0.8529, 0.3399], ["O", 0.3304, 0.4912, 0.6288], ["Si", 0.972, 0.0109, 0.4447], ["O", 0.1875, 0.3628, 0.71], ["P", 0.8413, 0.4646, 0.9835], ["O", 0.5458, 0.5566, 0.0948], ["O", 0.2268, 0.6875, 0.3091], ["O", 0.5904, 0.497, 0.3522], ["Si", 0.314, 0.3859, 0.7003], ["P", 0.9621, 0.2342, 0.8333], ["Si", 0.1709, 0.1265, 0.5299], ["O", 0.2911, 0.7819, 0.9229], ["Si", 0.4852, 0.7112, 0.793], ["O", 0.8879, 0.9521, 0.8655], ["Si", 0.9284, 0.01, 0.7583], ["Si", 0.5746, 0.8962, 0.9325], ["O", 0.9857, 0.7822, 0.8441], ["O", 0.8856, 0.6875, 0.4754], ["O", 0.3787, 0.4109, 0.809], ["O", 0.6704, 0.3203, 0.8629], ["O", 0.9857, 0.3081, 0.7377], ["O", 0.7091, 0.6987, 0.3863], ["O", 0.2933, 0.099, 0.5644], ["O", 0.7715, 0.9559, 0.3232], ["O", 0.4193, 0.6069, 0.8335], ["O", 0.6978, 0.911, 0.9678], ["O", 0.8784, 0.8258, 0.011], ["O", 0.5249, 0.9758, 0.8418], ["O", 0.527, 0.0698, 0.3735], ["O", 0.3904, 0.7801, 0.74], ["Si", 0.7435, 0.2576, 0.9515], ["O", 0.3145, 0.9046, 0.0928], ["O", 0.161, 0.5231, 0.1979], ["Si", 0.5334, 0.0923, 0.2433], ["Si", 0.6283, 0.576, 0.6443], ["O", 0.7283, 0.6335, 0.5777], ["O", 0.7593, 0.5067, 0.9014], ["O", 0.5067, 0.9202, 0.0388], ["O", 0.7941, 0.1573, 0.2666], ["O", 0.0766, 0.3655, 0.3248], ["O", 0.0398, 0.2594, 0.9228], ["O", 0.2297, 0.408, 0.4621], ["O", 0.5691, 0.6722, 0.7028], ["O", 0.0722, 0.5622, 0.3792], ["O", 0.1177, 0.1792, 0.6357], ["O", 0.5324, 0.6915, 0.2369], ["O", 0.8284, 0.0201, 0.6765], ["O", 0.5156, 0.6743, 0.4418], ["O", 0.4267, 0.0706, 0.1732], ["Si", 0.8441, 0.0387, 0.2536], ["Si", 0.8693, 0.592, 0.1877], ["O", 0.9842, 0.121, 0.7933], ["O", 0.0928, 0.0315, 0.4873], ["O", 0.0402, 0.3668, 0.0921], ["O", 0.0516, 0.3511, 0.5422], ["Si", 0.6959, 0.2346, 0.2994], ["O", 0.7475, 0.5548, 0.2231], ["Si", 0.2939, 0.5073, 0.5074], ["Si", 0.051, 0.8154, 0.7349], ["Si", 0.9776, 0.7755, 0.5114], ["P", 0.7774, 0.635, 0.4651], ["O", 0.5011, 0.147, 0.5628], ["O", 0.3953, 0.5064, 0.4285], ["O", 0.5516, 0.7769, 0.8824], ["O", 0.3691, 0.5837, 0.1996], ["O", 0.2251, 0.707, 0.1049], ["P", 0.7933, 0.1033, 0.5867], ["O", 0.7013, 0.1612, 0.0112], ["O", 0.6701, 0.4876, 0.7247], ["O", 0.1474, 0.4327, 0.9224], ["Si", 0.407, 0.0318, 0.8405], ["Si", 0.2431, 0.6215, 0.199], ["O", 0.848, 0.2378, 0.8676]]}, "structure_after_r2scan": {"lattice_angstrom": [[12.372, -0.196, -0.248], [-0.196, 13.166, -0.258], [-0.248, -0.258, 12.351]], "sites_fractional": [["P", 0.0671, 0.4027, 0.9698], ["Si", 0.5045, 0.5479, 0.4228], ["O", 0.6871, 0.0529, 0.5462], ["Si", 0.3923, 0.1599, 0.6373], ["O", 0.9754, 0.774, 0.6345], ["O", 0.5572, 0.5205, 0.5387], ["O", 0.9514, 0.8775, 0.4544], ["Si", 0.7806, 0.9056, 0.0747], ["Si", 0.5908, 0.1222, 0.4875], ["O", 0.7163, 0.3504, 0.3011], ["Si", 0.1285, 0.3229, 0.4212], ["O", 0.3724, 0.0535, 0.9643], ["P", 0.4227, 0.5013, 0.8978], ["O", 0.8681, 0.5627, 0.0569], ["O", 0.0911, 0.7316, 0.4649], ["O", 0.1617, 0.204, 0.4214], ["Si", 0.5855, 0.7312, 0.3483], ["O", 0.3102, 0.9387, 0.7976], ["O", 0.9501, 0.4498, 0.9177], ["Si", 0.7028, 0.4703, 0.3107], ["O", 0.5847, 0.1901, 0.2387], ["O", 0.1629, 0.7999, 0.739], ["O", 0.6589, 0.2143, 0.4363], ["O", 0.3999, 0.1114, 0.7552], ["O", 0.421, 0.728, 0.0639], ["Si", 0.2804, 0.8192, 0.7994], ["O", 0.9469, 0.4832, 0.225], ["O", 0.9037, 0.6853, 0.2421], ["P", 0.4755, 0.6472, 0.1357], ["O", 0.5453, 0.4737, 0.9003], ["O", 0.7983, 0.3745, 0.021], ["P", 0.9683, 0.8848, 0.9459], ["Si", 0.1565, 0.6376, 0.4163], ["O", 0.0248, 0.9526, 0.7229], ["O", 0.8079, 0.2011, 0.6261], ["Si", 0.6756, 0.9107, 0.2703], ["O", 0.3674, 0.5059, 0.9988], ["O", 0.2312, 0.5946, 0.5146], ["Si", 0.3965, 0.9853, 0.0697], ["Si", 0.072, 0.4712, 0.258], ["O", 0.9616, 0.0412, 0.3218], ["O", 0.8335, 0.0097, 0.1359], ["O", 0.3687, 0.2786, 0.6571], ["Si", 0.3013, 0.7794, 0.0483], ["O", 0.8895, 0.059, 0.5166], ["Si", 0.6536, 0.4485, 0.8388], ["O", 0.7244, 0.8438, 0.1708], ["Si", 0.0858, 0.3027, 0.6398], ["O", 0.7748, 0.5166, 0.4249], ["O", 0.6012, 0.991, 0.2125], ["O", 0.0742, 0.9149, 0.9941], ["O", 0.6115, 0.8506, 0.3617], ["O", 0.3514, 0.4737, 0.6222], ["Si", 0.9765, 0.9983, 0.4429], ["O", 0.1867, 0.3685, 0.6954], ["P", 0.8456, 0.4738, 0.9779], ["O", 0.5534, 0.5827, 0.085], ["O", 0.2323, 0.6782, 0.3224], ["O", 0.5789, 0.5006, 0.3305], ["Si", 0.3173, 0.3829, 0.6993], ["P", 0.9655, 0.2467, 0.8249], ["Si", 0.1713, 0.128, 0.5218], ["O", 0.2751, 0.7771, 0.9198], ["Si", 0.4796, 0.7065, 0.79], ["O", 0.9047, 0.9749, 0.89], ["Si", 0.9338, 0.0219, 0.7753], ["Si", 0.5694, 0.8965, 0.9318], ["O", 0.9749, 0.8033, 0.8473], ["O", 0.886, 0.6779, 0.4744], ["O", 0.3711, 0.417, 0.8164], ["O", 0.6708, 0.3301, 0.8501], ["O", 0.986, 0.3082, 0.7238], ["O", 0.7049, 0.6863, 0.3864], ["O", 0.2956, 0.1059, 0.5584], ["O", 0.7708, 0.9773, 0.3339], ["O", 0.4261, 0.604, 0.8375], ["O", 0.6947, 0.9141, 0.9727], ["O", 0.8811, 0.8431, 0.0215], ["O", 0.5233, 0.9737, 0.8419], ["O", 0.5197, 0.0666, 0.386], ["O", 0.3761, 0.7615, 0.7372], ["Si", 0.7456, 0.2723, 0.9408], ["O", 0.3065, 0.897, 0.0941], ["O", 0.173, 0.5226, 0.1938], ["Si", 0.5256, 0.0803, 0.2541], ["Si", 0.6216, 0.5785, 0.6382], ["O", 0.7299, 0.6319, 0.582], ["O", 0.7619, 0.5112, 0.893], ["O", 0.4986, 0.9174, 0.0365], ["O", 0.7974, 0.1672, 0.2787], ["O", 0.0888, 0.357, 0.3039], ["O", 0.0479, 0.2831, 0.9149], ["O", 0.2345, 0.3884, 0.4637], ["O", 0.5618, 0.6705, 0.697], ["O", 0.0811, 0.5427, 0.373], ["O", 0.1185, 0.1849, 0.6262], ["O", 0.5402, 0.7176, 0.2259], ["O", 0.8245, 0.0237, 0.697], ["O", 0.5042, 0.6726, 0.4238], ["O", 0.4166, 0.0598, 0.1782], ["Si", 0.8431, 0.0536, 0.2616], ["Si", 0.8721, 0.5787, 0.1949], ["O", 0.9898, 0.1346, 0.7982], ["O", 0.0989, 0.0255, 0.4893], ["O", 0.0551, 0.3872, 0.0857], ["O", 0.0455, 0.3392, 0.5218], ["Si", 0.6916, 0.2308, 0.3109], ["O", 0.7491, 0.5313, 0.215], ["Si", 0.2971, 0.4915, 0.5041], ["Si", 0.0388, 0.8306, 0.7366], ["Si", 0.9781, 0.7696, 0.5036], ["P", 0.7745, 0.628, 0.4663], ["O", 0.507, 0.1511, 0.579], ["O", 0.3847, 0.503, 0.4115], ["O", 0.5474, 0.7814, 0.8772], ["O", 0.3796, 0.6007, 0.2], ["O", 0.2219, 0.7063, 0.1128], ["P", 0.8009, 0.0931, 0.5958], ["O", 0.7058, 0.181, 0.0007], ["O", 0.6521, 0.4907, 0.7185], ["O", 0.1523, 0.4537, 0.9134], ["Si", 0.403, 0.0221, 0.84], ["Si", 0.2488, 0.6241, 0.2039], ["O", 0.8513, 0.2533, 0.8585]]}, "run_times": ["r²SCAN and HSE06 on the channel's crystal in our DFT code (8 atoms): 8 s on 16 vCPUs (Intel Xeon).", "melt, quench and vibrations of the glass with PET-MAD, 6 runs (124 atoms): 1,257 to 6,115 s each on 4 vCPUs (AMD EPYC, Intel Xeon).", "r²SCAN relaxation of the glass in our DFT code, 6 runs (124 atoms): 129 to 330 s each on 16 vCPUs (AMD EPYC, Intel Xeon).", "levels of the glass in our DFT code, once with HSE06 and twice with dielectric-dependent PBE0, 6 runs (124 atoms): 301 to 378 s each on 16 vCPUs (AMD EPYC).", "melt and quench of the insulator on the channel with PET-MAD, 10 runs (273 atoms): 1,399 to 3,862 s each on 16 vCPUs (AMD EPYC, Intel Xeon).", "r²SCAN relaxation of the stack in our DFT code, 10 runs (369 atoms): 152 to 382 s each on 16 vCPUs (AMD EPYC, Intel Xeon)."]}